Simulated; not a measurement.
{"reaction": "AlMeCl2(SMe2) → AlMeCl2 + Me2S", "what": "Loss of SMe2 from dichloro(dimethyl sulfide)(methyl)aluminium as a neutral molecule, in the gas", "ligands": {"Me": "methyl", "SMe2": "dimethyl sulfide"}, "about": "Each species is calculated as one uncharged molecule in vacuum, in its lowest form found, whatever its form in a real solid, liquid or vapour. Molecules are chosen to fill series, and some have never been made.", "series": ["Loss of L from AlMeCl2L as a neutral molecule, in the gas"], "method": {"program": "The DFT code, in Gaussian basis sets, with all electrons and scalar relativity (X2C).", "structures": "Shapes, conformers and spins were searched with the learned potential OrbMol-v2. The lowest few of each spin were then relaxed in PBE0-D3(BJ), which also gave the harmonic vibrations. That used x2c-TZVPPall on C and H, and the energies' basis on other atoms.", "energies": "Single points on those structures, each with a search for lower electronic states, in x2c-TZVPPall (quadruple zeta from K on) with added diffuse functions, and with no counterpoise correction. Open shells are unrestricted, and so is a singlet where that lowers it. Each species has the spin that is lowest in ωB97M-V, which is the main method. ωB97M(2) is a double hybrid.", "CCSD(T)": "On restricted Hartree–Fock orbitals, in x2c-TZVPPall, plus MP2's change on going to x2c-QZVPPall with added diffuse functions. Hf to Hg instead have cc-pwCVTZ-PP and cc-pwCVQZ-PP, with core potentials. The valence is correlated, with any shells just under it, and the rest is frozen. It isn't extrapolated to a complete basis.", "thermal_terms": "An ideal gas at 1 bar, of rigid rotors with PBE0-D3(BJ)'s unscaled harmonic vibrations. The entropy of modes under about 100 cm⁻¹ is damped by Grimme's formula. Only one conformer counts, so entropies and free energies of floppy molecules are rough. All the methods share these terms, and the spin–orbit shift.", "charges_and_bond_orders": "Intrinsic charges and spin populations come from the DFT code's own form of intrinsic atomic orbitals, and bond orders are Wiberg–Mayer indices in similar orbitals.", "spin_orbit_coupling": "Only degenerate radicals' first-order lowering is counted, from their PBE0 orbitals, or for a free atom from the DFT code's built-in PBE atom."}, "check_against_measurements": "On 25 measured binding enthalpies of neutral ligands (mostly CO on transition metals, and amines and ethers on group 13), ωB97M-V is off by a mean of 13 kJ/mol (12%), and misses the marks that were set beforehand. Its changes between like molecules are 52% off, and 23 of the 27 clear ones have the right sign. The other methods' mean errors are PBE0-D3(BJ) 14% (a miss), r²SCAN-D4 17% (a miss), ωB97M(2) 27% (a miss), CCSD(T) 9.9% on 18. CCSD(T)'s leaves out 2 cases with a free Cu atom or opposed spins, withheld by a rule made after this check showed that such values can be far off.", "check_of_the_search": "Of 139 random reactions that were searched again, with 2.5 times the effort and other random starts, 0 of 263 species and 2 of 32 saddles came out over 4 kJ/mol lower. The largest fall in a barrier was 41 kJ/mol (13%). The reaction enthalpies moved by a mean of 0.1 kJ/mol (0.04%). That leaves out 1 whose repeat hadn't ended.", "products_less_reactants": {"enthalpy_at_298_K_kJ_per_mol": {"ωB97M-V": 102.0, "PBE0-D3(BJ)": 109.2, "r²SCAN-D4": 106.5, "ωB97M(2)": 101.7, "CCSD(T)": 100.8}, "agreement": "The 5 values agree on its sign. They span 8 kJ/mol, or 8% of ωB97M-V's.", "its_parts_kJ_per_mol": {"ωB97M-V electronic energy": 108.3, "spin–orbit shift": 0.0, "PBE0-D3(BJ) zero-point energy": -6.2, "heating to 298 K": -0.1}, "PBE0-D3(BJ)_entropy_at_298_K_J_per_mol_K": 167, "ωB97M-V_Gibbs_energy_at_1_bar_kJ_per_mol": {"298 K": 52, "500 K": 17, "700 K": -16}, "D3(BJ)_dispersion's_part_of_PBE0's_value_kJ_per_mol": 19.5}, "the_broken_bond_in_PBE0-D3(BJ)": {"ligand": "SMe2", "distances_Å": {"Al–S": 2.427}, "bond_order": 0.5, "relaxed_force_constant_N_per_m": 81, "ligand's_intrinsic_charge_e": 0.33, "ligand's_Bader_charge_e": 0.04, "electronic_energy_to_part_the_unrelaxed_fragments_kJ_per_mol": 142, "their_relaxation_afterwards_kJ_per_mol": {"the rest": -25, "the ligand": -2}}, "ceilings_on_the_rate": {"method": "A rough ceiling, as no path was searched: the equilibrium constant, times the rate at which the two products would rejoin if every collision of hard spheres 5 Å across did so, and at most kT/h. A barrier to rejoining, a change of spin or the need to line up makes the real rate lower, perhaps by powers of ten. It's the forward rate alone, in the high-pressure limit, so a small molecule at a reactor's pressure can be far slower, and a surface far faster. The rates aren't checked against measurements, and an error of 10 kJ/mol changes one 8-fold at 300 °C. The methods share their entropies, whose error can be tenfold too, and isn't in the spread.", "200 °C": {"log10_of_the_rate_per_s": {"ωB97M-V": 7.4, "PBE0-D3(BJ)": 6.6, "r²SCAN-D4": 6.9, "ωB97M(2)": 7.4, "CCSD(T)": 7.5}, "spread_across_methods_in_powers_of_ten": 0.9, "in_ωB97M-V": {"set_by": "the products' parting", "ΔH_kJ_per_mol": 99, "log10_of_the_prefactor_of_exp(−ΔH/RT)_per_s": 18.3}}, "300 °C": {"log10_of_the_rate_per_s": {"ωB97M-V": 9.3, "PBE0-D3(BJ)": 8.6, "r²SCAN-D4": 8.9, "ωB97M(2)": 9.3, "CCSD(T)": 9.4}, "spread_across_methods_in_powers_of_ten": 0.8, "in_ωB97M-V": {"set_by": "the products' parting", "ΔH_kJ_per_mol": 98, "log10_of_the_prefactor_of_exp(−ΔH/RT)_per_s": 18.2}}, "400 °C": {"log10_of_the_rate_per_s": {"ωB97M-V": 10.6, "PBE0-D3(BJ)": 10.1, "r²SCAN-D4": 10.3, "ωB97M(2)": 10.6, "CCSD(T)": 10.7}, "spread_across_methods_in_powers_of_ten": 0.7, "in_ωB97M-V": {"set_by": "the products' parting", "ΔH_kJ_per_mol": 96, "log10_of_the_prefactor_of_exp(−ΔH/RT)_per_s": 18.1}}}, "species": [{"species": "AlMeCl2(SMe2)", "name": "dichloro(dimethyl sulfide)(methyl)aluminium", "formula": "C3H9AlCl2S", "spin": "singlet", "starts_relaxed": {"by the learned potential": 40, "by DFT, until clearly higher": 1}, "in_PBE0-D3(BJ)": {"bonds_to_the_centre": [{"ligand": "Me", "count": 1, "distances_Å": {"Al–C": 1.941}, "bond_order": 0.8, "relaxed_force_constant_N_per_m": 238, "ligand's_intrinsic_charge_e": -0.39}, {"ligand": "Cl", "count": 2, "distances_Å": {"Al–Cl": 2.142}, "bond_order": 0.82, "relaxed_force_constant_N_per_m": 203, "ligand's_intrinsic_charge_e": -0.43}, {"ligand": "SMe2", "count": 1, "distances_Å": {"Al–S": 2.427}, "bond_order": 0.5, "relaxed_force_constant_N_per_m": 81, "ligand's_intrinsic_charge_e": 0.33}], "angles_degrees": {"C–Al–Cl": [117, 120], "C–Al–S": [105], "Cl–Al–Cl": [113], "Cl–Al–S": [97, 100]}, "centre's_charge_e": {"intrinsic": 0.91, "Bader": 2.37}, "dipole_moment_D": 5.42, "highest_filled_level_eV": -7.87, "orbital_gap_eV": 7.32, "zero_point_energy_kJ_per_mol": 306.7, "entropy_at_298_K_J_per_mol_K": 459, "strongest_harmonic_infrared_bands_[cm⁻¹,km/mol]": [[310, 43], [511, 97], [663, 81], [676, 68], [692, 79]], "atoms_Å": "Al 0.000 0.000 0.000; C -0.010 -0.622 1.839; H 0.986 -0.594 2.287; H -0.655 0.015 2.450; H -0.392 -1.643 1.916; Cl 1.015 1.841 -0.407; Cl -1.731 -0.279 -1.212; C 3.084 -1.074 -0.570; S 1.458 -1.539 -1.181; C 1.481 -0.805 -2.820; H 3.147 -1.413 0.462; H 3.201 0.008 -0.612; H 3.846 -1.576 -1.164; H 0.482 -0.936 -3.232; H 2.212 -1.326 -3.434; H 1.709 0.258 -2.746"}}, {"species": "AlMeCl2", "name": "dichloro(methyl)aluminium", "formula": "CH3AlCl2", "spin": "singlet", "starts_relaxed": {"by the learned potential": 24, "by DFT, until clearly higher": 3}, "in_PBE0-D3(BJ)": {"bonds_to_the_centre": [{"ligand": "Me", "count": 1, "distances_Å": {"Al–C": 1.927}, "bond_order": 0.84, "relaxed_force_constant_N_per_m": 249, "ligand's_intrinsic_charge_e": -0.35}, {"ligand": "Cl", "count": 2, "distances_Å": {"Al–Cl": 2.09}, "bond_order": 0.95, "relaxed_force_constant_N_per_m": 259, "ligand's_intrinsic_charge_e": -0.37}], "angles_degrees": {"C–Al–Cl": [121, 122], "Cl–Al–Cl": [116]}, "centre's_charge_e": {"intrinsic": 1.09, "Bader": 2.35}, "dipole_moment_D": 2.06, "highest_filled_level_eV": -8.89, "orbital_gap_eV": 7.95, "zero_point_energy_kJ_per_mol": 101.7, "entropy_at_298_K_J_per_mol_K": 343, "strongest_harmonic_infrared_bands_[cm⁻¹,km/mol]": [[421, 20], [569, 106], [664, 36], [701, 89], [720, 125]], "atoms_Å": "Al 0.000 0.000 0.000; C -1.059 0.596 1.495; H -0.999 -0.094 2.337; H -2.108 0.681 1.201; H -0.736 1.586 1.824; Cl 0.456 1.287 -1.582; Cl 0.739 -1.949 -0.143"}}, {"species": "Me2S", "name": "dimethyl sulfide", "formula": "C2H6S", "smiles": "CSC", "spin": "singlet"}], "run_times": ["search over shapes, conformers and spins, with the learned potential OrbMol-v2, 3 runs (7 to 16 atoms): 14 to 57 s each on 4 vCPUs (AMD EPYC, Intel Xeon).", "PBE0-D3(BJ) relaxations and vibrations, in the DFT code (16 atoms): 115 s on 8 vCPUs (Intel Xeon).", "single points in four functionals, with PBE0's charges and bond orders, in the DFT code (16 atoms): 79 s on 8 vCPUs (AMD EPYC).", "PBE0-D3(BJ) relaxations and vibrations, in the DFT code, 2 runs (7 to 9 atoms): 12 to 74 s each on 4 vCPUs (AMD EPYC).", "single points in four functionals, with PBE0's charges and bond orders, in the DFT code, 2 runs (7 to 9 atoms): 29 to 30 s each on 4 vCPUs (AMD EPYC).", "CCSD(T) in a triple-zeta basis, and MP2 in a quadruple-zeta one, in the DFT code (16 atoms): 196 s on 16 vCPUs (AMD EPYC).", "CCSD(T) in a triple-zeta basis, and MP2 in a quadruple-zeta one, in the DFT code, 2 runs (7 to 9 atoms): 10 to 20 s each on 8 vCPUs (AMD EPYC).", "PBE0-D3(BJ) single points of the two unrelaxed fragments, in the DFT code (7 atoms): 7 s on 4 vCPUs (AMD EPYC)."]}